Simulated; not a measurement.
{"formula": "Au3SbTe", "space_group": "R3m", "property": "Mössbauer parameters", "of": {"nucleus": "197Au"}, "method": {"name": "r²SCAN+rVV10", "program": "dft", "known_error": "Those of linear gold(I) were 11 to 38% too small, and those of square-planar gold(III) up to 1.9 mm/s off, most of all where the measured one is near zero."}, "notes": ["Spin–orbit coupling is left out, which can move the gradients at and beside Au, Sb and Te. In our tests it moved some heavy elements' by next to nothing, and Bi's in Bi₂Se₃ by over half.", "The line was fitted to shifts from −1.47 to +2.45 mm/s, so one outside that range may be further off."], "values": {"sites": {"Au": {"isomer_shift_mm_per_s": null, "quadrupole_splitting_mm_per_s": -4.39, "Vzz_1e21_V_per_m2": -41.3, "asymmetry": 0.0, "Vzz_axis": "along its bonds to Sb and Te"}}}, "structure": {"cell": {"a": 8.464, "c": 6.621}, "sites": [["Au", "9b", 0.1657, 0.8343, 0], ["Sb", "3a", 0, 0, 0.4386], ["Te", "3a", 0, 0, 0.8608]], "relaxed_in": "r²SCAN+rVV10", "starting_structure": "a calculated one from the Alexandria database"}, "ground_state": {"method": "r²SCAN+rVV10", "program": "dft", "energy_above_hull_meV_per_atom": 131, "magnetic_order": "none"}, "notes_on_the_results": {"notes": ["The parameters are for atoms at rest. Velocities are for the γ ray of 77.3 keV. The splitting has the sign of eQVzz, for the ground level's tabulated quadrupole moment Q of +547 mb (Stone, IAEA, INDC(NDS)-0833, 2021).", "At Au the isomer shift comes out as +2.65 mm/s.", "By Löwdin's projections in the DFT code, Au's d orbitals hold 9.76 electrons, and dxy + dx²−y² − (dxz + dyz)/2 − dz² is +0.16, with z along the axis of Vzz. These counts move charge from anions to cations, so they compare only between sites with like neighbours, and to about 0.03 electron. A positive imbalance makes Vzz more positive, but uneven p orbitals, which aren't counted, often outweigh it.", "The isomer shift is against a source in Pt, from the density at the nucleus by a straight line that is fitted to the measured shifts of 12 sites. It misses those by nearly a fifth of their range, so the shift isn't given as a value."]}, "run_times": {"this_property": ["r²SCAN+rVV10 single point with electric field gradients (5 atoms, 15×15×15 k-mesh): 3.6 min on 4 vCPUs (Intel Xeon).", "r²SCAN+rVV10 single point with electric field gradients on a coarser k-mesh as a check (5 atoms, 1,408 k-points): 64 s on 4 vCPUs (Intel Xeon).", "r²SCAN+rVV10 single point (5 atoms, 9×9×9 k-mesh): 31 s on 4 vCPUs (AMD EPYC).", "Together these used 21 vCPU-minutes."]}}